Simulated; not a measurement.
{"formula": "TiW3", "space_group": "Fm-3m", "property": "relaxed structure and formation energy", "method": {"name": "r²SCAN", "program": "our DFT code", "known_error": "On alloys and other crystals with few anions or none in our tests, it missed measured formation enthalpies by 0.05 eV per atom and volumes by 1.5% on average. Its competing phases and elements may have used one too. Put on one zero, their energies agreed within 0.13 meV per atom in nine of ten, but about one magnetic run in fifty ended in another state."}, "notes": ["A learned potential took the relaxation's first steps, and DFT finished it. No distortion of lower symmetry was looked for, except any that an order of spins or orbitals brings, so the crystal may be unstable against one.", "The values with spin–orbit coupling rest on a further run, with no atom moved. All the others leave it out. In our tests on six compounds, our DFT code and VASP differed by 0.01 eV per atom on average in the coupling's effect on the formation energy.", "The hull is built from a list of measured and predicted phases of these elements, in the same method. Most of those were relaxed by a learned potential and then loosely by DFT, which in a few left the potential's cell as it was.", "In our tests the cohesive energies of 22 transition metals missed by 0.4 eV per atom on average, and a compound carries its elements' errors in proportion.", "The states at the Fermi level are averaged over about 0.1 eV.", "A label such as W1 counts that element's sites, in the structure's order.", "The formation energy is relative to ω-Ti (lower in r²SCAN than its usual form) and bcc W."], "values": {"formation_energy_eV_per_atom": -0.045, "energy_above_hull_meV_per_atom": 35, "cohesive_energy_eV_per_atom": 7.19, "band_gap_eV": 0.0, "states_at_fermi_level_per_eV_per_atom": 0.78, "unenhanced_sommerfeld_coefficient_mJ_per_K2_per_mol_of_atoms": 1.84, "density_g_per_cm3": 15.77, "volume_Å3_per_atom": 15.77, "magnetic_order": "none", "formation_energy_with_spin_orbit_eV_per_atom": -0.031, "band_gap_with_spin_orbit_eV": 0.0, "states_at_fermi_level_with_spin_orbit_per_eV_per_atom": 0.8, "dimensions_of_bonding": 3, "is_polar": false, "nearest_neighbours_Å": {"Ti–W": 2.74, "W–W": 2.74}, "neighbours": {"Ti": "14 W (8 at 2.74 and 6 at 3.16 Å)", "W1": "8 W at 2.74 Å and 6 Ti at 3.16 Å", "W2": "4 Ti at 2.74 Å and 10 W (4 at 2.74 and 6 at 3.16 Å)"}, "lowest_mixture_of_other_formulas": [{"formula": "TiW4", "space_group": "R-3m", "share_of_atoms": 0.938, "formation_energy_eV_per_atom": -0.085, "structure_is_from": "our own calculations"}, {"formula": "Ti", "share_of_atoms": 0.062}], "energy_above_that_mixture_meV_per_atom": 35}, "structure": {"cell": {"a": 6.32}, "sites": [["Ti", "4a", 0, 0, 0], ["W", "4b", 0.5, 0.5, 0.5], ["W", "8c", 0.25, 0.25, 0.25]], "relaxed_in": "r²SCAN", "before_relaxation": {"source": "an ordered model of a disordered alloy, made by putting other elements into a structure from the Materials Project or the Crystallography Open Database and relaxing it with the learned potential PET-OMat", "space_group": "Fm-3m", "cell": {"a": 6.352}, "sites": [["Ti", "4a", 0, 0, 0], ["W", "4b", 0.5, 0.5, 0.5], ["W", "8c", 0.25, 0.25, 0.25]]}}, "notes_on_the_results": {"notes": ["Another structure of this formula, one built by analogy with a form of TiMo₃, in space group Immm, lies 12 meV per atom below the crystal. That structure has a formation energy of −0.057 eV per atom and 15.8 Å³ per atom, and is listed with 4 atoms in its primitive cell. On its own mesh of k-points, that structure's gap is zero in r²SCAN.", "No lower state came from starting with parallel or opposed spins."]}, "run_times": {"relaxation_and_ground_state": ["The learned potential PET-MAD, first guess at the structure, which DFT may not use (4 atoms): 10 s on 4 vCPUs (Intel Xeon).", "Our DFT code, r²SCAN single point, 12 runs: from 4 s (4 atoms, 8×8×8 k-mesh, spin-polarised, light settings) to 10 s (8 atoms, 256 k-points, spin-polarised, light settings) on 4 vCPUs (AMD EPYC), summing to 72 s.", "Our DFT code, r²SCAN relaxation, 2 runs (4 atoms): 4 s (9×9×9 k-mesh, 5 steps) and 10 s (15×15×15 k-mesh, 4 steps) on 4 vCPUs (AMD EPYC).", "Our DFT code, r²SCAN single point with band energies (4 atoms, 9×9×9 k-mesh, bands at 132 k-points): 7 s on 4 vCPUs (AMD EPYC).", "Our DFT code, r²SCAN single point with density of states (4 atoms, 13×13×13 k-mesh): 7 s on 4 vCPUs (AMD EPYC).", "Our DFT code, r²SCAN+SOC single point with density of states (4 atoms, 13×13×13 k-mesh): 8 s on 16 vCPUs (AMD EPYC).", "Together these used 9.5 vCPU-minutes."]}}